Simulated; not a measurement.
{"formula": "RbNaCoBr4", "space_group": "P2_1/m", "property": "band gap", "method": {"name": "HSE06, without phonons or spin–orbit coupling", "program": "dft", "known_error": "In our tests on 44 magnetic insulators of 3d metals, HSE06 missed the measured gap, mostly an edge of absorption, by 0.7 eV on average, and was usually too wide."}, "notes": ["Whether the gap is direct is judged in the zone of the magnetic cell, which is twice as large as the crystal's primitive cell and folds its bands.", "Excitations within a partly filled d shell can absorb light far below this gap.", "The remaining notes are on the crystal's structure and ground state.", "r²SCAN+U+rVV10 can choose the wrong magnetic order, or give one to a crystal that really has none."], "structure": {"cell": {"a": 6.922, "b": 7.305, "c": 9.046, "beta": 107.93}, "sites": [["Rb", "2e", 0.2577, 0.25, 0.4416], ["Na", "2e", 0.2735, 0.25, 0.9437], ["Co", "2e", 0.7201, 0.25, 0.8233], ["Br", "2e", 0.9036, 0.25, 0.6357], ["Br", "2e", 0.9477, 0.25, 0.0825], ["Br", "4f", 0.4866, -0.0046, 0.7784]], "relaxed_in": "r²SCAN+U+rVV10 (U = 2.3 eV on Co)", "starting_structure": "a calculated one from the Alexandria database"}, "values": {"band_gap_eV": 4.24, "gap_type": "direct", "least_direct_gap_eV": 4.24, "sizes_of_the_largest_moments_within_atomic_spheres_μB": {"Co": 2.6}}, "ground_state": {"method": "r²SCAN+U+rVV10", "program": "dft", "energy_above_hull_meV_per_atom": 26, "band_gap_eV": 3.27, "magnetic_order": "antiferromagnetic"}, "run_times": {"this_property": ["HSE06 single point with band energies (28 atoms, 9 k-points, bands at 7 k-points, spin-polarised): 89 s on 32 vCPUs (Intel Xeon)."]}}